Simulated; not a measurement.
{"material": "amorphous Si₀.₈Ga₀.₂O₁.₉ on InAs", "family": "amorphous insulators on silicon, germanium and other cubic channels", "design": {"channel": "InAs", "host": "Si", "guest": "Ga", "share": 0.2, "nitrogen": 0}, "what": "one periodic stack of amorphous Si₀.₈Ga₀.₂O₁.₉ and InAs(001), with two interfaces", "formula": "Ga12In48As40O126Si48", "method": "A stack is periodic, with two abrupt interfaces on InAs(001), and has no native oxide, interlayer, hydrogen or fixed charge. Both of the channel's faces end in In. The insulator has just enough extra anions to take the electrons of the faces' cut bonds. The insulator was melted and quenched between the faces by the learned potential PET-MAD, with every mass set to 25 u, under restraints that keep the channel whole, its back bonds free of anions, the anions apart and the film unpolarised. Then r²SCAN relaxed it for up to about eight steps at one k-point, with the channel's inner planes held, and lined up the two sides by the potentials at their atoms. The insulator's edges are medians over 6 cells of the glass alone, which PET-MAD quenched and r²SCAN relaxed. They are from PBE0 with 1/ε∞ of exact exchange, in one snapshot of PET-MAD's zero-point and 300 K vibrations. The channel's edges are HSE06's at r²SCAN's lattice, with the valence edge raised as spin–orbit coupling raises r²SCAN's. The code is our DFT code, but for the channel's lattice and spin–orbit shift and the glass's ε∞, which are VASP's.", "check_against_measurements": {"summary": "This method failed its check, against internal photoemission from one group on 12 channels and photoemission from seven groups on silicon. Between channels, a change in the insulator's conduction edge over the channel's valence edge was 0.68 eV off (root mean square), where 0.5 was allowed and predicting no change gives 0.70. A change of insulator was 0.69 eV off for electrons, against 0.64, and 0.87 for holes, against 0.92. Without silica, both were about twice as far off as predicting no change. Against internal photoemission, the conduction edges of insulators other than silica lay 0.5 eV too low on silicon, on average, and 0.5 eV too high on germanium. Barriers for holes were 0.7 eV too high on average, and Al₂O₃'s and HfO₂'s on silicon 0.9 to 2.3 eV too high. Nine of the alloy channels weren't compared, SiGe among them. The channel's gap, which the barrier for electrons subtracts, is unchecked, as are the density, the permittivity and the bonds.", "properties": {}}, "caveats": ["The potential feels no long-range field, and it sets where the ions near the interface end up, and so the interface's dipole. Melting eight pairs again in r²SCAN moved their mean barriers by up to 0.7 eV, and the standard errors leave that out.", "A stack has a gap if r²SCAN gives it over 0.3 eV at its one k-point. The others are averaged in, and the mean is unsound if they are the majority.", "By our own rule, a cell is partly crystallised if its cations' strongest Bragg peak is over half a perfect crystal's. Glassy ones have 0.15 to 0.4 of it, and some lie between.", "The hybrid's gaps of these glasses can miss those of real films by about 2 eV either way. Silica's is 9.9 eV against a measured 8.9 (Afanas'ev and Stesmans, 2000)."], "this_stack": {"electron_barrier_ev": 3.324, "hole_barrier_ev": 4.658, "r2scan_gap_at_one_k_point_ev": 1.114}, "mean_of_all_stacks": {"electron_barrier_ev": 4.31, "hole_barrier_ev": 3.673, "percent_with_a_gap": 90.0}, "partly_crystallised": false, "strongest_bragg_peak_of_the_cations": 0.157, "mean_atom_of_the_channel_faces": {"bonds_to_insulator_anions": 2.188, "bonds_to_insulator_cations": 0.188, "bonds_along_the_face": 0.0, "share_with_under_four_bonds": 0.062}, "largest_force_left_ev_angstrom": 0.088, "quench_ps": 13.8, "structure_from_learned_potential": {"lattice_angstrom": [[12.219, 0.0, 0.0], [0.0, 12.219, 0.0], [0.0, 0.0, 35.317]], "sites_fractional": [["In", 0.0038, 0.0062, 0.4261], ["In", 0.2346, 0.2507, 0.4233], ["In", 0.0426, 0.542, 0.4279], ["In", 0.2615, 0.7295, 0.4188], ["In", 0.4773, 0.9918, 0.4338], ["In", 0.7474, 0.2645, 0.4338], ["In", 0.5094, 0.5482, 0.4458], ["In", 0.7435, 0.7426, 0.4162], ["As", 0.1255, 0.3891, 0.3842], ["As", 0.378, 0.1281, 0.3886], ["As", 0.1286, 0.8763, 0.3867], ["As", 0.3979, 0.6124, 0.3819], ["As", 0.6121, 0.3876, 0.3953], ["As", 0.8681, 0.1332, 0.3889], ["As", 0.6198, 0.8896, 0.388], ["As", 0.8829, 0.6194, 0.3843], ["In", 0.9997, 0.2509, 0.3455], ["In", 0.2514, 0.0039, 0.3451], ["In", 0.0027, 0.7544, 0.3442], ["In", 0.2563, 0.5021, 0.3423], ["In", 0.5066, 0.2587, 0.3472], ["In", 0.7539, 0.0063, 0.3445], ["In", 0.5061, 0.7561, 0.3433], ["In", 0.7426, 0.492, 0.3466], ["As", 0.125, 0.125, 0.3027], ["As", 0.375, 0.375, 0.3027], ["As", 0.125, 0.625, 0.3027], ["As", 0.375, 0.875, 0.3027], ["As", 0.625, 0.125, 0.3027], ["As", 0.875, 0.375, 0.3027], ["As", 0.625, 0.625, 0.3027], ["As", 0.875, 0.875, 0.3027], ["In", 0.0, 0.0, 0.2595], ["In", 0.25, 0.25, 0.2595], ["In", 0.0, 0.5, 0.2595], ["In", 0.25, 0.75, 0.2595], ["In", 0.5, 0.0, 0.2595], ["In", 0.75, 0.25, 0.2595], ["In", 0.5, 0.5, 0.2595], ["In", 0.75, 0.75, 0.2595], ["As", 0.125, 0.375, 0.2162], ["As", 0.375, 0.125, 0.2162], ["As", 0.125, 0.875, 0.2162], ["As", 0.375, 0.625, 0.2162], ["As", 0.625, 0.375, 0.2162], ["As", 0.875, 0.125, 0.2162], ["As", 0.625, 0.875, 0.2162], ["As", 0.875, 0.625, 0.2162], ["In", 0.0, 0.25, 0.173], ["In", 0.25, 0.0, 0.173], ["In", 0.0, 0.75, 0.173], ["In", 0.25, 0.5, 0.173], ["In", 0.5, 0.25, 0.173], ["In", 0.75, 0.0, 0.173], ["In", 0.5, 0.75, 0.173], ["In", 0.75, 0.5, 0.173], ["As", 0.125, 0.125, 0.1297], ["As", 0.375, 0.375, 0.1297], ["As", 0.125, 0.625, 0.1297], ["As", 0.375, 0.875, 0.1297], ["As", 0.625, 0.125, 0.1297], ["As", 0.875, 0.375, 0.1297], ["As", 0.625, 0.625, 0.1297], ["As", 0.875, 0.875, 0.1297], ["In", 0.006, 0.9954, 0.0874], ["In", 0.2474, 0.2551, 0.0853], ["In", 0.0108, 0.4955, 0.0855], ["In", 0.2584, 0.743, 0.083], ["In", 0.5031, 0.9941, 0.0858], ["In", 0.7466, 0.2558, 0.0897], ["In", 0.497, 0.5048, 0.0865], ["In", 0.7415, 0.7553, 0.0858], ["As", 0.131, 0.3736, 0.0377], ["As", 0.3842, 0.131, 0.0423], ["As", 0.1299, 0.876, 0.0401], ["As", 0.393, 0.6251, 0.037], ["As", 0.6274, 0.3792, 0.0463], ["As", 0.877, 0.1318, 0.0519], ["As", 0.6104, 0.8661, 0.0396], ["As", 0.8746, 0.6223, 0.0474], ["In", 0.9715, 0.2493, 0.9998], ["In", 0.2322, 0.0373, 0.0016], ["In", 0.9597, 0.784, 0.0067], ["In", 0.2936, 0.4746, 0.9951], ["In", 0.5282, 0.2422, 0.0002], ["In", 0.7357, 0.0193, 0.0131], ["In", 0.5262, 0.7039, 0.9788], ["In", 0.7741, 0.4749, 0.003], ["O", 0.6537, 0.3907, 0.7952], ["Si", 0.9349, 0.5621, 0.624], ["O", 0.6591, 0.1458, 0.9783], ["O", 0.3283, 0.1327, 0.7821], ["O", 0.4388, 0.0074, 0.6213], ["O", 0.1607, 0.9591, 0.8726], ["O", 0.7216, 0.0027, 0.5987], ["Ga", 0.7623, 0.218, 0.9469], ["O", 0.2689, 0.3526, 0.6705], ["O", 0.1086, 0.2188, 0.6978], ["Si", 0.5512, 0.7502, 0.5376], ["O", 0.6718, 0.6956, 0.5317], ["Si", 0.5651, 0.1669, 0.882], ["Si", 0.6692, 0.2984, 0.6432], ["O", 0.9641, 0.6428, 0.8408], ["Si", 0.011, 0.1298, 0.7046], ["Ga", 0.608, 0.8872, 0.6104], ["O", 0.1028, 0.1304, 0.9826], ["Si", 0.1096, 0.5461, 0.6911], ["Si", 0.8797, 0.4453, 0.4934], ["O", 0.1487, 0.7748, 0.8324], ["O", 0.9859, 0.435, 0.8595], ["Si", 0.5108, 0.4394, 0.9385], ["Si", 0.3635, 0.0052, 0.7839], ["O", 0.6332, 0.382, 0.9313], ["Si", 0.3411, 0.8466, 0.7171], ["O", 0.6346, 0.4171, 0.6285], ["O", 0.9794, 0.6489, 0.5928], ["O", 0.8266, 0.935, 0.917], ["O", 0.8466, 0.3091, 0.9035], ["O", 0.5648, 0.876, 0.6595], ["Ga", 0.0816, 0.962, 0.5245], ["O", 0.6648, 0.6409, 0.4571], ["O", 0.5332, 0.0523, 0.6932], ["O", 0.8616, 0.0755, 0.8497], ["O", 0.0402, 0.3306, 0.9521], ["Si", 0.8174, 0.9793, 0.8233], ["O", 0.7368, 0.1405, 0.4712], ["O", 0.9302, 0.4466, 0.6022], ["O", 0.8583, 0.4867, 0.8008], ["Si", 0.1853, 0.9051, 0.8318], ["O", 0.0004, 0.0493, 0.6668], ["O", 0.3206, 0.5557, 0.8735], ["O", 0.5502, 0.8613, 0.8283], ["Si", 0.0663, 0.7039, 0.8617], ["Si", 0.3893, 0.4477, 0.8627], ["O", 0.4131, 0.8848, 0.889], ["Si", 0.3001, 0.468, 0.6497], ["O", 0.8999, 0.9543, 0.788], ["O", 0.7926, 0.5416, 0.9474], ["Si", 0.1341, 0.1572, 0.4856], ["Si", 0.6662, 0.0679, 0.4992], ["O", 0.9633, 0.9315, 0.489], ["O", 0.6472, 0.1224, 0.5416], ["Ga", 0.8117, 0.2086, 0.8634], ["O", 0.6, 0.623, 0.6228], ["O", 0.8215, 0.3234, 0.9807], ["Si", 0.4502, 0.5228, 0.5372], ["Si", 0.2455, 0.7688, 0.5547], ["Si", 0.3926, 0.7829, 0.4827], ["O", 0.7865, 0.5194, 0.8679], ["Si", 0.5544, 0.1808, 0.7036], ["Ga", 0.8286, 0.8983, 0.5983], ["Si", 0.2203, 0.5349, 0.9039], ["O", 0.3089, 0.1526, 0.8791], ["Ga", 0.3048, 0.9308, 0.6221], ["O", 0.2529, 0.5551, 0.9471], ["O", 0.1106, 0.43, 0.7128], ["O", 0.8808, 0.8432, 0.551], ["Ga", 0.1367, 0.2166, 0.9422], ["Si", 0.7302, 0.1291, 0.5767], ["O", 0.6716, 0.1925, 0.7246], ["O", 0.6923, 0.1723, 0.8967], ["O", 0.4362, 0.401, 0.9026], ["Si", 0.0998, 0.7759, 0.716], ["O", 0.1131, 0.9722, 0.8014], ["O", 0.7884, 0.3876, 0.4685], ["Ga", 0.014, 0.3551, 0.9008], ["O", 0.7673, 0.3119, 0.6732], ["O", 0.5506, 0.8474, 0.5674], ["O", 0.9047, 0.3858, 0.5336], ["O", 0.0214, 0.1821, 0.5096], ["Si", 0.9943, 0.3915, 0.567], ["Si", 0.5982, 0.9269, 0.7915], ["O", 0.0359, 0.9652, 0.9359], ["O", 0.0939, 0.2215, 0.8896], ["O", 0.3105, 0.9339, 0.818], ["O", 0.4577, 0.3125, 0.7844], ["O", 0.3209, 0.4886, 0.5362], ["O", 0.55, 0.0349, 0.4822], ["Si", 0.5429, 0.3548, 0.8164], ["O", 0.32, 0.9456, 0.7454], ["O", 0.5114, 0.4866, 0.4992], ["O", 0.4315, 0.4937, 0.6463], ["O", 0.0587, 0.8352, 0.6769], ["O", 0.8151, 0.6014, 0.638], ["O", 0.12, 0.8297, 0.5494], ["O", 0.8519, 0.1406, 0.5599], ["O", 0.105, 0.4568, 0.5545], ["O", 0.1804, 0.0368, 0.4983], ["Si", 0.7861, 0.3776, 0.7924], ["Si", 0.0201, 0.9549, 0.7706], ["O", 0.4863, 0.175, 0.9198], ["Si", 0.7412, 0.6597, 0.495], ["Si", 0.054, 0.9403, 0.6495], ["O", 0.6843, 0.7034, 0.687], ["O", 0.0196, 0.5461, 0.6577], ["Si", 0.3558, 0.1422, 0.9211], ["O", 0.5352, 0.0493, 0.8633], ["Ga", 0.2272, 0.2788, 0.8719], ["Si", 0.7927, 0.6791, 0.9468], ["O", 0.3112, 0.8216, 0.5889], ["O", 0.7724, 0.7243, 0.9038], ["O", 0.88, 0.9362, 0.9885], ["Si", 0.3519, 0.8857, 0.9302], ["Si", 0.1109, 0.8915, 0.9083], ["O", 0.3133, 0.3573, 0.8411], ["O", 0.4421, 0.2142, 0.7228], ["O", 0.042, 0.8377, 0.75], ["Si", 0.2211, 0.5122, 0.5653], ["O", 0.2072, 0.6458, 0.5633], ["O", 0.8135, 0.7721, 0.4812], ["Si", 0.8993, 0.5231, 0.8436], ["O", 0.6385, 0.8511, 0.7563], ["O", 0.8831, 0.1206, 0.9494], ["O", 0.4467, 0.7708, 0.7189], ["O", 0.6999, 0.0051, 0.8029], ["O", 0.2865, 0.2229, 0.9484], ["O", 0.4934, 0.4655, 0.8349], ["O", 0.2256, 0.2504, 0.4816], ["O", 0.7034, 0.221, 0.6073], ["O", 0.9948, 0.4566, 0.4727], ["O", 0.2634, 0.3033, 0.7441], ["O", 0.1764, 0.4084, 0.899], ["O", 0.6301, 0.8804, 0.8965], ["O", 0.5158, 0.806, 0.4974], ["Si", 0.983, 0.16, 0.5536], ["Si", 0.5388, 0.5029, 0.6188], ["Si", 0.7593, 0.8499, 0.8913], ["O", 0.7454, 0.9584, 0.5084], ["O", 0.0344, 0.0425, 0.5642], ["O", 0.2986, 0.7998, 0.5147], ["O", 0.4599, 0.6565, 0.5449], ["Si", 0.7078, 0.6757, 0.6436], ["O", 0.7331, 0.793, 0.6182], ["Ga", 0.5929, 0.7882, 0.714], ["O", 0.1263, 0.6731, 0.4438], ["Si", 0.7859, 0.2599, 0.7157], ["O", 0.0971, 0.1409, 0.4406], ["O", 0.0232, 0.2649, 0.5778], ["Si", 0.1889, 0.3231, 0.7071], ["O", 0.8916, 0.182, 0.7103], ["O", 0.7986, 0.8674, 0.8477], ["O", 0.1277, 0.6165, 0.8877], ["O", 0.4491, 0.3817, 0.9753], ["O", 0.5582, 0.2585, 0.8485], ["O", 0.3658, 0.8659, 0.4475], ["O", 0.039, 0.0503, 0.7393], ["Si", 0.5298, 0.9172, 0.8699], ["O", 0.4204, 0.8235, 0.9611], ["O", 0.9682, 0.888, 0.6159], ["O", 0.5213, 0.5684, 0.9437], ["O", 0.3819, 0.6624, 0.4646], ["O", 0.2316, 0.7782, 0.7131], ["O", 0.8187, 0.2765, 0.8186], ["O", 0.0296, 0.7996, 0.8911], ["Si", 0.908, 0.9901, 0.9472], ["O", 0.8091, 0.3497, 0.7473], ["O", 0.5638, 0.2423, 0.6629], ["O", 0.4952, 0.0038, 0.7791], ["O", 0.6955, 0.7171, 0.9748], ["Si", 0.8494, 0.8806, 0.5064], ["Ga", 0.0068, 0.7809, 0.5783], ["Si", 0.3717, 0.2425, 0.7609], ["O", 0.2545, 0.468, 0.6066], ["O", 0.3378, 0.0194, 0.9421], ["Si", 0.4753, 0.9743, 0.6641], ["O", 0.2315, 0.5627, 0.6721], ["O", 0.2226, 0.8468, 0.9291], ["O", 0.9147, 0.7159, 0.9577], ["O", 0.0731, 0.6474, 0.7173], ["O", 0.8292, 0.5684, 0.5039], ["Ga", 0.7574, 0.4415, 0.9095], ["O", 0.3568, 0.9157, 0.6754], ["O", 0.505, 0.4747, 0.5757], ["O", 0.1664, 0.9684, 0.6287]]}, "structure_after_r2scan": {"lattice_angstrom": [[12.219, 0.0, 0.0], [0.0, 12.219, 0.0], [0.0, 0.0, 35.317]], "sites_fractional": [["In", 0.0013, 0.0016, 0.4233], ["In", 0.2294, 0.2448, 0.4278], ["In", 0.0359, 0.5428, 0.4356], ["In", 0.2582, 0.7258, 0.4201], ["In", 0.4685, 0.9841, 0.4343], ["In", 0.7475, 0.2602, 0.4373], ["In", 0.4962, 0.5436, 0.4485], ["In", 0.7364, 0.7357, 0.4202], ["As", 0.1176, 0.3874, 0.3903], ["As", 0.3729, 0.1277, 0.3904], ["As", 0.1286, 0.872, 0.3862], ["As", 0.3942, 0.6064, 0.3834], ["As", 0.6101, 0.3844, 0.3988], ["As", 0.8617, 0.13, 0.3899], ["As", 0.6159, 0.8837, 0.3898], ["As", 0.8803, 0.6167, 0.3879], ["In", 0.9979, 0.2496, 0.3468], ["In", 0.2502, 0.0034, 0.3451], ["In", 0.9976, 0.7496, 0.345], ["In", 0.2482, 0.4951, 0.3443], ["In", 0.5053, 0.2575, 0.3484], ["In", 0.7495, 0.0011, 0.345], ["In", 0.5023, 0.7512, 0.3441], ["In", 0.7408, 0.4904, 0.3483], ["As", 0.125, 0.125, 0.3027], ["As", 0.375, 0.375, 0.3027], ["As", 0.125, 0.625, 0.3027], ["As", 0.375, 0.875, 0.3027], ["As", 0.625, 0.125, 0.3027], ["As", 0.875, 0.375, 0.3027], ["As", 0.625, 0.625, 0.3027], ["As", 0.875, 0.875, 0.3027], ["In", 0.0, 0.0, 0.2595], ["In", 0.25, 0.25, 0.2595], ["In", 0.0, 0.5, 0.2595], ["In", 0.25, 0.75, 0.2595], ["In", 0.5, 0.0, 0.2595], ["In", 0.75, 0.25, 0.2595], ["In", 0.5, 0.5, 0.2595], ["In", 0.75, 0.75, 0.2595], ["As", 0.125, 0.375, 0.2162], ["As", 0.375, 0.125, 0.2162], ["As", 0.125, 0.875, 0.2162], ["As", 0.375, 0.625, 0.2162], ["As", 0.625, 0.375, 0.2162], ["As", 0.875, 0.125, 0.2162], ["As", 0.625, 0.875, 0.2162], ["As", 0.875, 0.625, 0.2162], ["In", 0.0, 0.25, 0.173], ["In", 0.25, 0.0, 0.173], ["In", 0.0, 0.75, 0.173], ["In", 0.25, 0.5, 0.173], ["In", 0.5, 0.25, 0.173], ["In", 0.75, 0.0, 0.173], ["In", 0.5, 0.75, 0.173], ["In", 0.75, 0.5, 0.173], ["As", 0.125, 0.125, 0.1297], ["As", 0.375, 0.375, 0.1297], ["As", 0.125, 0.625, 0.1297], ["As", 0.375, 0.875, 0.1297], ["As", 0.625, 0.125, 0.1297], ["As", 0.875, 0.375, 0.1297], ["As", 0.625, 0.625, 0.1297], ["As", 0.875, 0.875, 0.1297], ["In", 0.007, 0.9943, 0.0872], ["In", 0.2473, 0.2553, 0.085], ["In", 0.0097, 0.4965, 0.0857], ["In", 0.2568, 0.7447, 0.0832], ["In", 0.5018, 0.9951, 0.0854], ["In", 0.7448, 0.2573, 0.0895], ["In", 0.4944, 0.5067, 0.0864], ["In", 0.7406, 0.7555, 0.0853], ["As", 0.1297, 0.3757, 0.0383], ["As", 0.3831, 0.1317, 0.0422], ["As", 0.1303, 0.876, 0.0395], ["As", 0.3898, 0.629, 0.0377], ["As", 0.6239, 0.3805, 0.0466], ["As", 0.8757, 0.1308, 0.0532], ["As", 0.609, 0.8662, 0.039], ["As", 0.8733, 0.6217, 0.0475], ["In", 0.9693, 0.2512, 0.0023], ["In", 0.23, 0.0384, 0.0018], ["In", 0.9591, 0.784, 0.0072], ["In", 0.2909, 0.4772, 0.9959], ["In", 0.5244, 0.2443, 0.0001], ["In", 0.7352, 0.0214, 0.0133], ["In", 0.5241, 0.7106, 0.9808], ["In", 0.7695, 0.477, 0.0034], ["O", 0.643, 0.389, 0.7968], ["Si", 0.9211, 0.5496, 0.6247], ["O", 0.6572, 0.149, 0.9799], ["O", 0.3218, 0.1324, 0.78], ["O", 0.4237, 0.99, 0.6247], ["O", 0.1548, 0.9582, 0.872], ["O", 0.7117, 0.9909, 0.6033], ["Ga", 0.7609, 0.2204, 0.9484], ["O", 0.2539, 0.3471, 0.6713], ["O", 0.095, 0.2129, 0.6995], ["Si", 0.5308, 0.7404, 0.5433], ["O", 0.6516, 0.6882, 0.5366], ["Si", 0.5578, 0.1685, 0.8838], ["Si", 0.6579, 0.2805, 0.6433], ["O", 0.9583, 0.6397, 0.8405], ["Si", 0.0002, 0.1203, 0.7049], ["Ga", 0.5991, 0.8783, 0.6158], ["O", 0.098, 0.1303, 0.9845], ["Si", 0.0981, 0.5411, 0.6913], ["Si", 0.8769, 0.4487, 0.497], ["O", 0.1459, 0.7717, 0.8334], ["O", 0.9773, 0.4329, 0.8603], ["Si", 0.5056, 0.4455, 0.94], ["Si", 0.3579, 0.0054, 0.7836], ["O", 0.6281, 0.3892, 0.9333], ["Si", 0.3316, 0.8331, 0.7213], ["O", 0.6169, 0.3998, 0.6323], ["O", 0.9521, 0.6353, 0.5916], ["O", 0.818, 0.9335, 0.9199], ["O", 0.8393, 0.3099, 0.9056], ["O", 0.5598, 0.8779, 0.6659], ["Ga", 0.068, 0.9479, 0.5257], ["O", 0.6452, 0.6405, 0.4606], ["O", 0.4888, 0.0454, 0.6997], ["O", 0.8554, 0.075, 0.8531], ["O", 0.034, 0.3302, 0.9535], ["Si", 0.8109, 0.9811, 0.8256], ["O", 0.7274, 0.1458, 0.4782], ["O", 0.9145, 0.4309, 0.6051], ["O", 0.8498, 0.4797, 0.8006], ["Si", 0.181, 0.9024, 0.8314], ["O", 0.9907, 0.039, 0.6676], ["O", 0.3138, 0.5598, 0.8762], ["O", 0.5455, 0.8628, 0.8299], ["Si", 0.0593, 0.7028, 0.8616], ["Si", 0.382, 0.452, 0.8647], ["O", 0.4075, 0.8834, 0.8903], ["Si", 0.2894, 0.4637, 0.6519], ["O", 0.8931, 0.9573, 0.7904], ["O", 0.7938, 0.5404, 0.9475], ["Si", 0.127, 0.1439, 0.4888], ["Si", 0.6557, 0.059, 0.5006], ["O", 0.9508, 0.9146, 0.4925], ["O", 0.6314, 0.0992, 0.5448], ["Ga", 0.804, 0.2084, 0.8654], ["O", 0.5919, 0.6082, 0.6271], ["O", 0.8174, 0.3224, 0.9839], ["Si", 0.4367, 0.5114, 0.54], ["Si", 0.2266, 0.7519, 0.5558], ["Si", 0.3794, 0.7792, 0.4862], ["O", 0.7799, 0.5204, 0.8675], ["Si", 0.5394, 0.1682, 0.7042], ["Ga", 0.8194, 0.8862, 0.6027], ["Si", 0.2116, 0.5381, 0.9057], ["O", 0.3025, 0.1558, 0.8803], ["Ga", 0.2921, 0.9122, 0.6222], ["O", 0.2409, 0.5596, 0.9492], ["O", 0.0945, 0.4247, 0.7133], ["O", 0.8635, 0.8347, 0.5549], ["Ga", 0.1293, 0.2154, 0.9434], ["Si", 0.7187, 0.1129, 0.5779], ["O", 0.6585, 0.1725, 0.7249], ["O", 0.6845, 0.1744, 0.8987], ["O", 0.4296, 0.4059, 0.9047], ["Si", 0.092, 0.7685, 0.7192], ["O", 0.1069, 0.9638, 0.8005], ["O", 0.841, 0.3784, 0.461], ["Ga", 0.009, 0.3575, 0.9023], ["O", 0.7533, 0.295, 0.6745], ["O", 0.528, 0.8262, 0.5773], ["O", 0.8968, 0.3739, 0.5346], ["O", 0.0135, 0.1684, 0.5127], ["Si", 0.9792, 0.3737, 0.57], ["Si", 0.5927, 0.9298, 0.793], ["O", 0.0306, 0.9661, 0.9356], ["O", 0.0876, 0.2229, 0.8912], ["O", 0.3055, 0.936, 0.8185], ["O", 0.4416, 0.3139, 0.7876], ["O", 0.3092, 0.4711, 0.5389], ["O", 0.5404, 0.03, 0.4825], ["Si", 0.5315, 0.3553, 0.8179], ["O", 0.3171, 0.9423, 0.7457], ["O", 0.5007, 0.479, 0.5022], ["O", 0.4212, 0.4848, 0.65], ["O", 0.0741, 0.8339, 0.6794], ["O", 0.8066, 0.5886, 0.6439], ["O", 0.1037, 0.8164, 0.5517], ["O", 0.8386, 0.1193, 0.56], ["O", 0.0951, 0.4317, 0.5601], ["O", 0.1715, 0.0242, 0.5023], ["Si", 0.7746, 0.3714, 0.7927], ["Si", 0.0101, 0.9486, 0.7709], ["O", 0.4796, 0.1778, 0.9219], ["Si", 0.718, 0.6471, 0.4996], ["Si", 0.0499, 0.9323, 0.6501], ["O", 0.6727, 0.6942, 0.6907], ["O", 0.0173, 0.542, 0.6553], ["Si", 0.3492, 0.1442, 0.9222], ["O", 0.5281, 0.05, 0.8661], ["Ga", 0.2198, 0.2813, 0.8734], ["Si", 0.7911, 0.6777, 0.9477], ["O", 0.2858, 0.7934, 0.5935], ["O", 0.7653, 0.7246, 0.9055], ["O", 0.8808, 0.9368, 0.9902], ["Si", 0.3448, 0.8865, 0.931], ["Si", 0.1041, 0.8915, 0.9076], ["O", 0.305, 0.3625, 0.8437], ["O", 0.4408, 0.232, 0.7235], ["O", 0.0214, 0.8291, 0.7509], ["Si", 0.2074, 0.4975, 0.5667], ["O", 0.1849, 0.6285, 0.5612], ["O", 0.8036, 0.7507, 0.488], ["Si", 0.8922, 0.5201, 0.8428], ["O", 0.6328, 0.8557, 0.7577], ["O", 0.8778, 0.1198, 0.9513], ["O", 0.4408, 0.7633, 0.7249], ["O", 0.6931, 0.0084, 0.8059], ["O", 0.2795, 0.2225, 0.9503], ["O", 0.4862, 0.4677, 0.8369], ["O", 0.2175, 0.2388, 0.4863], ["O", 0.6984, 0.2112, 0.6067], ["O", 0.9854, 0.5177, 0.4889], ["O", 0.251, 0.3025, 0.7446], ["O", 0.1685, 0.4112, 0.9011], ["O", 0.6227, 0.8804, 0.8986], ["O", 0.497, 0.8058, 0.5051], ["Si", 0.9699, 0.1423, 0.5556], ["Si", 0.5273, 0.4909, 0.6217], ["Si", 0.752, 0.8504, 0.893], ["O", 0.733, 0.946, 0.5068], ["O", 0.0208, 0.0252, 0.5668], ["O", 0.2826, 0.7931, 0.5177], ["O", 0.4399, 0.6448, 0.5488], ["Si", 0.6985, 0.663, 0.6476], ["O", 0.7232, 0.7822, 0.6233], ["Ga", 0.5856, 0.7848, 0.7169], ["O", 0.1256, 0.6743, 0.4472], ["Si", 0.7716, 0.2434, 0.7167], ["O", 0.0929, 0.1308, 0.4436], ["O", 0.0006, 0.2463, 0.5818], ["Si", 0.174, 0.3186, 0.7076], ["O", 0.8795, 0.1678, 0.7126], ["O", 0.7926, 0.8686, 0.8498], ["O", 0.1179, 0.6175, 0.8893], ["O", 0.4454, 0.3869, 0.9771], ["O", 0.5483, 0.2607, 0.8506], ["O", 0.3562, 0.8621, 0.451], ["O", 0.0323, 0.0422, 0.7395], ["Si", 0.5238, 0.9175, 0.8712], ["O", 0.4107, 0.8261, 0.9633], ["O", 0.9593, 0.869, 0.6205], ["O", 0.5128, 0.5743, 0.9462], ["O", 0.3739, 0.6585, 0.4684], ["O", 0.2227, 0.7634, 0.7261], ["O", 0.8074, 0.2742, 0.8206], ["O", 0.0216, 0.8001, 0.8905], ["Si", 0.9038, 0.9899, 0.9482], ["O", 0.7921, 0.3345, 0.7484], ["O", 0.5575, 0.2113, 0.6613], ["O", 0.4898, 0.0077, 0.7818], ["O", 0.6955, 0.7094, 0.9776], ["Si", 0.8363, 0.8668, 0.5092], ["Ga", 0.9898, 0.7665, 0.579], ["Si", 0.3627, 0.2457, 0.7605], ["O", 0.2448, 0.4705, 0.6093], ["O", 0.3321, 0.0206, 0.9428], ["Si", 0.4544, 0.9606, 0.6681], ["O", 0.2242, 0.5573, 0.6763], ["O", 0.215, 0.8485, 0.9295], ["O", 0.9129, 0.7155, 0.9584], ["O", 0.0573, 0.6418, 0.7171], ["O", 0.7798, 0.5369, 0.5092], ["Ga", 0.7521, 0.4435, 0.9094], ["O", 0.3414, 0.8888, 0.6773], ["O", 0.4927, 0.4652, 0.5787], ["O", 0.159, 0.967, 0.6286]]}, "definitions": "The barrier for holes is the channel's valence edge less the insulator's, and that for electrons is the insulator's conduction edge less the channel's. By our own rule, the glass's valence edge passes over one filled level for every 20 anions, which in oxides usually puts it 0.2 to 0.7 eV under the highest, and with nitrogen can put it further. Its conduction edge passes over up to as many empty levels that are spread over fewer than ten atoms.", "run_times": ["r²SCAN and HSE06 on the channel's crystal in our DFT code (8 atoms): 52 s on 16 vCPUs (AMD EPYC).", "melt, quench and vibrations of the glass with PET-MAD, 6 runs (116 atoms): 928 to 2,333 s each on 4 vCPUs (AMD EPYC, Intel Xeon).", "r²SCAN relaxation of the glass in our DFT code, 6 runs (116 atoms): 116 to 770 s each on 16 vCPUs (AMD EPYC, Intel Xeon).", "levels of the glass in our DFT code, once with HSE06 and twice with dielectric-dependent PBE0, 6 runs (116 atoms): 387 to 1,150 s each on 16 vCPUs (AMD EPYC, Intel Xeon).", "melt and quench of the insulator on the channel with PET-MAD, 10 runs (274 atoms): 625 to 1,544 s each on 16 vCPUs (AMD EPYC, Intel Xeon).", "r²SCAN relaxation of the stack in our DFT code, 10 runs (274 atoms): 348 to 526 s each on 16 vCPUs (AMD EPYC, Intel Xeon)."]}